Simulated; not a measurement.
{"series": "surface segregation, as the cover changes (dopant: P; crystal: Si; face: (001)-2×1)", "what_changes": "the cover", "about": "These values are gathered from the members' own records, and the series may have further members that aren't given here. A pair of members is compared in the methods that have both. The methods disagree on it if two put it in opposite orders, each by more than any stated margin, and it's otherwise too close to tell if one is within that margin. Signs are counted likewise. A percentage is null where the mean size is within the margin. Agreement between methods doesn't show that they're right.", "quantities": [{"quantity": "the segregation energy from a deep layer to the lowest site in the outermost layer of the atoms that it replaces, with any cover left in place, in eV", "methods_and_checks": ["Plane-wave PAW DFT on slabs in the DFT code, with no zero-point terms. The structures were relaxed with r²SCAN+rVV10, and any other method is a single point on those. This sort of step missed our check against measurements. Against 6 measured segregation enthalpies on Si(001) and Ge(001), r²SCAN+rVV10 was off by 0.29 eV on average (53% of their mean size), and too low in 4. On the same structures the error was 0.30 eV (53%) in HSE06-D3(BJ), 0.26 eV (47%) in rev-vdW-DF2, 0.28 eV (51%) in RPBE. Of 9 differences over 0.3 eV between those cases, r²SCAN+rVV10 had the right sign in 8, and was off by 0.39 eV (72%) on average. The references are all one laboratory's, from growth that may not have reached equilibrium, and no compound was checked. RPBE has no dispersion term, so can put a state that dispersion binds, as it does a large adsorbed molecule, far too high. The methods' agreement is therefore also counted without it. "], "members": [{"member": "Br", "note": "The program warned of one of its states in HSE06-D3(BJ).", "r²SCAN+rVV10": 0.53, "HSE06-D3(BJ)": 0.49, "rev-vdW-DF2": 0.53, "RPBE": 0.68}, {"member": "Cl", "note": "The program warned of one of its states in HSE06-D3(BJ).", "r²SCAN+rVV10": 0.79, "HSE06-D3(BJ)": 0.67, "rev-vdW-DF2": 0.8, "RPBE": 0.85}, {"member": "H", "note": "The program warned of one of its states in HSE06-D3(BJ).", "r²SCAN+rVV10": 0.16, "HSE06-D3(BJ)": 0.05, "rev-vdW-DF2": 0.22, "RPBE": 0.25}, {"member": "none", "note": "Its own record lists a doubt. Its deep reference's carrier lies at the surface, so the value depends on that depth. The program warned of one of its states in HSE06-D3(BJ).", "r²SCAN+rVV10": -1.13, "HSE06-D3(BJ)": -1.13, "rev-vdW-DF2": -0.92, "RPBE": -0.98}], "agreement": {"margin": 0.03, "all methods but RPBE": {"on_each_member's_sign": {"agree": 4, "disagree": 0}, "on_each_pair's_order": {"agree": 6, "disagree": 0}}, "all methods": {"on_each_member's_sign": {"agree": 4, "disagree": 0}, "on_each_pair's_order": {"agree": 6, "disagree": 0}}, "HSE06-D3(BJ) against r²SCAN+rVV10": {"on_each_member's_sign": {"agree": 4, "disagree": 0}, "on_each_pair's_order": {"agree": 6, "disagree": 0}, "mean_difference": -0.0675, "mean_absolute_difference_as_percent_of_the_mean_size": 10.3, "mean_absolute_difference_in_changes_between_members_as_percent_of_their_mean_size": 7.0}, "rev-vdW-DF2 against r²SCAN+rVV10": {"on_each_member's_sign": {"agree": 4, "disagree": 0}, "on_each_pair's_order": {"agree": 6, "disagree": 0}, "mean_difference": 0.07, "mean_absolute_difference_as_percent_of_the_mean_size": 10.7, "mean_absolute_difference_in_changes_between_members_as_percent_of_their_mean_size": 11.1}, "RPBE against r²SCAN+rVV10": {"on_each_member's_sign": {"agree": 4, "disagree": 0}, "on_each_pair's_order": {"agree": 6, "disagree": 0}, "mean_difference": 0.112, "mean_absolute_difference_as_percent_of_the_mean_size": 17.2, "mean_absolute_difference_in_changes_between_members_as_percent_of_their_mean_size": 5.4}}}, {"quantity": "the segregation energy from a deep layer to the lowest site in the second outermost layer of the atoms that it replaces, with any cover left in place, in eV", "methods_and_checks": ["Plane-wave PAW DFT on slabs in the DFT code, with no zero-point terms. The structures were relaxed with r²SCAN+rVV10, and any other method is a single point on those. This sort of step missed our check against measurements. Against 6 measured segregation enthalpies on Si(001) and Ge(001), r²SCAN+rVV10 was off by 0.29 eV on average (53% of their mean size), and too low in 4. On the same structures the error was 0.30 eV (53%) in HSE06-D3(BJ), 0.26 eV (47%) in rev-vdW-DF2, 0.28 eV (51%) in RPBE. Of 9 differences over 0.3 eV between those cases, r²SCAN+rVV10 had the right sign in 8, and was off by 0.39 eV (72%) on average. The references are all one laboratory's, from growth that may not have reached equilibrium, and no compound was checked. RPBE has no dispersion term, so can put a state that dispersion binds, as it does a large adsorbed molecule, far too high. The methods' agreement is therefore also counted without it. "], "members": [{"member": "Br", "note": "The program warned of one of its states in HSE06-D3(BJ).", "r²SCAN+rVV10": -0.08, "HSE06-D3(BJ)": -0.14, "rev-vdW-DF2": -0.05, "RPBE": 0.0}, {"member": "Cl", "note": "The program warned of one of its states in HSE06-D3(BJ).", "r²SCAN+rVV10": -0.11, "HSE06-D3(BJ)": -0.18, "rev-vdW-DF2": -0.06, "RPBE": -0.01}, {"member": "H", "note": "The program warned of one of its states in HSE06-D3(BJ).", "r²SCAN+rVV10": -0.02, "HSE06-D3(BJ)": -0.06, "rev-vdW-DF2": 0.0, "RPBE": 0.01}, {"member": "none", "note": "Its own record lists a doubt. Its deep reference's carrier lies at the surface, so the value depends on that depth. The program warned of one of its states in HSE06-D3(BJ).", "r²SCAN+rVV10": -0.35, "HSE06-D3(BJ)": -0.39, "rev-vdW-DF2": -0.33, "RPBE": -0.34}], "agreement": {"margin": 0.03, "all methods but RPBE": {"on_each_member's_sign": {"agree": 3, "disagree": 0, "too_close_to_tell": 1}, "on_each_pair's_order": {"agree": 5, "disagree": 0, "too_close_to_tell": 1}}, "all methods": {"on_each_member's_sign": {"agree": 1, "disagree": 0, "too_close_to_tell": 3}, "on_each_pair's_order": {"agree": 3, "disagree": 0, "too_close_to_tell": 3}}, "HSE06-D3(BJ) against r²SCAN+rVV10": {"on_each_member's_sign": {"agree": 3, "disagree": 0, "too_close_to_tell": 1}, "on_each_pair's_order": {"agree": 5, "disagree": 0, "too_close_to_tell": 1}, "mean_difference": -0.0525, "mean_absolute_difference_as_percent_of_the_mean_size": 37.5, "mean_absolute_difference_in_changes_between_members_as_percent_of_their_mean_size": 10.8}, "rev-vdW-DF2 against r²SCAN+rVV10": {"on_each_member's_sign": {"agree": 3, "disagree": 0, "too_close_to_tell": 1}, "on_each_pair's_order": {"agree": 5, "disagree": 0, "too_close_to_tell": 1}, "mean_difference": 0.03, "mean_absolute_difference_as_percent_of_the_mean_size": 21.4, "mean_absolute_difference_in_changes_between_members_as_percent_of_their_mean_size": 9.8}, "RPBE against r²SCAN+rVV10": {"on_each_member's_sign": {"agree": 1, "disagree": 0, "too_close_to_tell": 3}, "on_each_pair's_order": {"agree": 3, "disagree": 0, "too_close_to_tell": 3}, "mean_difference": 0.055, "mean_absolute_difference_as_percent_of_the_mean_size": 39.3, "mean_absolute_difference_in_changes_between_members_as_percent_of_their_mean_size": 31.4}}}, {"quantity": "the segregation energy from a deep layer to a bare top site, whose covering atom goes to the gas as half a molecule, in eV", "methods_and_checks": ["Plane-wave PAW DFT on slabs in the DFT code, with no zero-point terms. The structures were relaxed with r²SCAN+rVV10, and any other method is a single point on those. This sort of step missed our check against measurements. Against 6 measured segregation enthalpies on Si(001) and Ge(001), r²SCAN+rVV10 was off by 0.29 eV on average (53% of their mean size), and too low in 4. On the same structures the error was 0.30 eV (53%) in HSE06-D3(BJ), 0.26 eV (47%) in rev-vdW-DF2, 0.28 eV (51%) in RPBE. Of 9 differences over 0.3 eV between those cases, r²SCAN+rVV10 had the right sign in 8, and was off by 0.39 eV (72%) on average. The references are all one laboratory's, from growth that may not have reached equilibrium, and no compound was checked. RPBE has no dispersion term, so can put a state that dispersion binds, as it does a large adsorbed molecule, far too high. The methods' agreement is therefore also counted without it. "], "members": [{"member": "Br", "note": "The program warned of one of its states in HSE06-D3(BJ).", "r²SCAN+rVV10": 0.64, "HSE06-D3(BJ)": 0.61, "rev-vdW-DF2": 0.57, "RPBE": 0.08}, {"member": "Cl", "note": "The program warned of one of its states in HSE06-D3(BJ).", "r²SCAN+rVV10": 1.07, "HSE06-D3(BJ)": 0.97, "rev-vdW-DF2": 1.01, "RPBE": 0.64}, {"member": "H", "note": "The program warned of one of its states in HSE06-D3(BJ).", "r²SCAN+rVV10": -0.7, "HSE06-D3(BJ)": -0.79, "rev-vdW-DF2": -0.66, "RPBE": -0.78}], "agreement": {"margin": 0.03, "all methods but RPBE": {"on_each_member's_sign": {"agree": 3, "disagree": 0}, "on_each_pair's_order": {"agree": 3, "disagree": 0}}, "all methods": {"on_each_member's_sign": {"agree": 3, "disagree": 0}, "on_each_pair's_order": {"agree": 3, "disagree": 0}}, "HSE06-D3(BJ) against r²SCAN+rVV10": {"on_each_member's_sign": {"agree": 3, "disagree": 0}, "on_each_pair's_order": {"agree": 3, "disagree": 0}, "mean_difference": -0.0733, "mean_absolute_difference_as_percent_of_the_mean_size": 9.1, "mean_absolute_difference_in_changes_between_members_as_percent_of_their_mean_size": 4.0}, "rev-vdW-DF2 against r²SCAN+rVV10": {"on_each_member's_sign": {"agree": 3, "disagree": 0}, "on_each_pair's_order": {"agree": 3, "disagree": 0}, "mean_difference": -0.03, "mean_absolute_difference_as_percent_of_the_mean_size": 7.1, "mean_absolute_difference_in_changes_between_members_as_percent_of_their_mean_size": 6.2}, "RPBE against r²SCAN+rVV10": {"on_each_member's_sign": {"agree": 3, "disagree": 0}, "on_each_pair's_order": {"agree": 3, "disagree": 0}, "mean_difference": -0.357, "mean_absolute_difference_as_percent_of_the_mean_size": 44.4, "mean_absolute_difference_in_changes_between_members_as_percent_of_their_mean_size": 27.1}}}]}